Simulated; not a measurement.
{"formula": "CeWO4Cl", "space_group": "Pc", "property": "a calculation that gave no result", "of": "relaxed structure and ground state", "method": {"name": "r²SCAN0", "program": "dft", "in_general": "The crystal is relaxed with density functional theory in a plane-wave PAW code, using r²SCAN0, a hybrid of r²SCAN with a quarter of exact exchange, with spin. DFT starts from a learned potential's guess (PET-MAD or PET-OMat) where that lies near the starting structure, and from the starting structure too where the guess goes far. A few collinear magnetic orders are tried wherever a moment survives, and the relaxation keeps the starting symmetry unless such an order lowers it. All this is at 0 K, for perfectly ordered crystals, without zero-point energy, spin–orbit coupling, a Hubbard U or long-range dispersion forces. Here r²SCAN relaxes each crystal first and searches its magnetic orders. r²SCAN0 then relaxes it again on a coarser k-mesh, and its energy is corrected to the usual mesh by the change that r²SCAN shows between the two. In HSE06, where we tested it, that leaves an error of about 2 meV per atom in an insulator, and up to 20 in a metal. Where both functionals give a crystal no moments and a gap of over 0.15 eV, and r²SCAN shows that the coarser mesh displaces its structure, that is corrected in the same way."}, "notes": ["Its times may leave out other runs that it had begun."], "structure": {"relaxed_in": null, "starting_structure": "a measured one from the Crystallography Open Database", "before_relaxation": {"space_group": "Pc", "cell": {"a": 19.606, "b": 5.895, "c": 7.801, "beta": 101.47}, "sites": [["Ce", "2a", 0, 0.0523, 0], ["Ce", "2a", 0.2076, 0.447, 0.8499], ["Ce", "2a", 0.5, 0.0542, 0.7458], ["Ce", "2a", 0.7077, 0.4475, 0.1028], ["W", "2a", 0.2817, 0.0029, 0.1087], ["W", "2a", 0.4254, 0.4984, 0.9294], ["W", "2a", 0.7819, 0.0014, 0.9141], ["W", "2a", 0.9262, 0.497, 0.7389], ["O", "2a", 0.2398, 0.276, 0.586], ["O", "2a", 0.2408, 0.2702, 0.1498], ["O", "2a", 0.2746, 0.0764, 0.8788], ["O", "2a", 0.335, 0.494, 0.9282], ["O", "2a", 0.3714, 0.008, 0.673], ["O", "2a", 0.4269, 0.4361, 0.705], ["O", "2a", 0.47, 0.243, 0.0193], ["O", "2a", 0.4741, 0.2338, 0.4542], ["O", "2a", 0.7403, 0.2711, 0.8424], ["O", "2a", 0.7413, 0.2776, 0.3952], ["O", "2a", 0.7705, 0.0649, 0.1379], ["O", "2a", 0.834, 0.487, 0.669], ["O", "2a", 0.8715, 0.028, 0.4291], ["O", "2a", 0.9343, 0.4565, 0.9679], ["O", "2a", 0.9731, 0.239, 0.2623], ["O", "2a", 0.9741, 0.2463, 0.7056], ["Cl", "2a", 0.0917, 0.4903, 0.0445], ["Cl", "2a", 0.1145, 0.0108, 0.8077], ["Cl", "2a", 0.5919, 0.4882, 0.7957], ["Cl", "2a", 0.615, 0.0153, 0.0579]]}}, "notes_on_the_results": {"notes": ["The electrons did not reach self-consistency."]}, "run_times": {"this_calculation": ["The learned potential PET-MAD, first guess at the structure, which DFT may not use (56 atoms): 25 s on 4 vCPUs (AMD EPYC).", "r²SCAN single point, 111 runs (56 atoms): from 3.3 min to 65 min (both of those: 18 k-points, spin-polarised, light settings) on 16 vCPUs, summing to 31 h.", "r²SCAN single point, 8 runs (56 atoms, spin-polarised): from 36 min to 2.3 h (both of those: 50 k-points) on 32 vCPUs, summing to 9.7 h.", "r²SCAN relaxation, with its SCF unconverged, 12 runs (56 atoms, spin-polarised): from 7.4 min (12 k-points) to 50 min (50 k-points) on 16 vCPUs, summing to 4.7 h.", "r²SCAN relaxation, 12 runs (56 atoms, spin-polarised): from 22 min (12 k-points, 8 steps) to 3.0 h (50 k-points, 8 steps) on 32 vCPUs, summing to 20 h.", "r²SCAN single point, with its SCF unconverged, 9 runs (56 atoms, spin-polarised): from 7.4 min (18 k-points, light settings) to 32 min (64 k-points) on 16 vCPUs, summing to 3.0 h.", "r²SCAN0 single point, 2 runs (56 atoms, 4 k-points, spin-polarised): 45 min to 2.6 h each on 32 vCPUs.", "PBEsol+U single point, with its SCF unconverged, 4 runs (56 atoms, 4 k-points, spin-polarised): 14 to 26 min each on 4 vCPUs (Intel Xeon), summing to 78 min.", "PBEsol+U single point, 2 runs (56 atoms, 4 k-points, spin-polarised): 10 to 31 min each on 16 vCPUs (Intel Xeon).", "PBEsol+U search for the lowest filling of the orbitals, with its SCF unconverged, 2 runs (56 atoms, 4 k-points, spin-polarised, light settings): 8.3 to 26 min each on 4 vCPUs (Intel Xeon).", "r²SCAN0 single point, with its SCF unconverged, 4 runs (56 atoms, 4 k-points, spin-polarised): 5.4 to 29 min each on 32 vCPUs, summing to 48 min.", "r²SCAN0 relaxation, with its SCF unconverged, 2 runs (56 atoms, 4 k-points, spin-polarised): 9.9 to 24 min each on 32 vCPUs (Intel Xeon).", "Together these used 1729 vCPU-hours."]}}